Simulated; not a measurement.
{"material": "amorphous Si₆₄Ca₂₉La₇ oxide", "family": "silicate glasses and oxynitrides", "design": {"base": "Si", "second": "Ca", "second_percent": 29, "third": "La", "third_percent": 7, "fourth": null, "fourth_percent": 0, "nitrogen": 0}, "nominal_atomic_percent": {"Ca": 10.84, "La": 2.62, "O": 62.62, "Si": 23.93}, "method": "One cell of this glass, which learned potentials quenched from the melt and DFT then relaxed. One cell's values scatter about the glass's. Springs kept the hot anions from pairing. So fast a quench leaves more disorder than a real glass has, and the composition may really crystallise or unmix. VASP then calculated the cells in r²SCAN+rVV10 at one k-point, without spin. A cell counts as relaxed if no force is over 0.15 eV/Å. A learned potential proposes how the ions follow a strain or a field, and directions in which it slides are pinned. That can leave one cell's modulus a fifth too high. The moduli are Voigt's averages, an upper bound. Neighbours are counted within 1.32 times the cation's usual distance to its three nearest anions, and their means are over the cations. The mean bond length averages each kind of bond's median. The formation energy is from the elements' crystals and molecules, whose runs had their own cutoff and k-meshes, with no correction. The electrons' responses are plain r²SCAN's. The spectrum is of independent electrons on a finer mesh, with the empty bands raised by HSE06's shift. Tauc's line is fitted where α is 30,000 to 200,000 per cm, and no gap is given where it ends well below the cells' lowest transitions. The index is at 633 nm, from ε∞ in a finite field, with that spectrum's dispersion.", "check_against_measurements": {"summary": "Against measurements on dense films and bulk glasses of oxides and oxynitrides, this method's mean error, and its root-mean-square error in a change, were: density 1% low and 5% (45 cases); Young's modulus 18% low and 21% (29 cases); index 1% high and 3% (34 cases); dielectric constant κ 3% low and 37% (76 cases); Tauc gap 13% low and 23% (31 cases, and 1 with no value). Over amorphous materials of all sorts, they were 1% high and 2% for 50 bond lengths, and 1% high and 13% for 53 coordination numbers. No formation energy or thermal conductivity was compared.", "properties": {"density": {"bar": "met", "least_change_taken_as_resolved": "12%"}, "Young's modulus": {"bar": "missed, with an error in a change of 21% (23% among films), against a bar of 11% and 64% for predicting no change", "least_change_taken_as_resolved": "26%"}, "refractive index": {"bar": "missed, with an error in a change of 4.1% among films, against a bar of 3.5% and 19% for predicting no change", "least_change_taken_as_resolved": "7%"}, "dielectric constant κ": {"bar": "missed, with an error in a change of 37% (45% among films), against a bar of 15% and 90% for predicting no change", "least_change_taken_as_resolved": "57%"}, "Tauc gap": {"bar": "missed, with an error in a change of 23%, against a bar of 9% and 39% for predicting no change", "least_change_taken_as_resolved": "26%"}, "mean bond length": {"bar": "missed, with an error in a change of 2.7% among films, against a bar of 2% and 22% for predicting no change", "least_change_taken_as_resolved": "4%"}, "mean coordination number": {"bar": "missed, with an error in a change of 13% (15% among films), against a bar of 10% and 69% for predicting no change", "least_change_taken_as_resolved": "17%"}}}, "atoms_in_the_cell": {"Ca": 10, "La": 4, "O": 62, "Si": 23}, "density_g_per_cm3": 3.103, "youngs_modulus_gpa": 70.983, "mean_coordination": 4.892, "mean_bond_length_angstrom": 2.024, "formation_energy_ev_per_atom": -3.175, "static_dielectric_constant": 8.07, "refractive_index": 1.639, "tauc_gap_ev": 6.331, "bulk_modulus_gpa": 51.388, "shear_modulus_gpa": 27.951, "electronic_dielectric_constant": 2.647, "hse06_gap_between_levels_at_gamma_ev": 5.242, "failures": [], "structure_from_the_learned_potential": {"cubic_cell_side_angstrom": 11.18, "positions_angstrom": {"Ca": [[10.955, 5.829, 4.111], [7.268, 0.545, 4.263], [2.155, 3.316, 1.503], [10.395, 9.584, 9.597], [7.682, 0.325, 9.915], [10.127, 9.263, 4.305], [5.223, 10.364, 7.321], [5.579, 2.549, 6.345], [10.948, 1.53, 5.607], [3.236, 2.413, 9.01]], "La": [[7.273, 6.488, 0.405], [10.691, 0.928, 1.646], [10.985, 2.754, 8.933], [3.27, 7.091, 11.084]], "O": [[8.671, 4.218, 0.87], [8.825, 10.308, 2.66], [4.502, 9.142, 5.155], [7.422, 7.794, 9.668], [2.067, 4.835, 3.892], [9.163, 11.119, 5.517], [6.726, 4.989, 2.669], [6.537, 2.803, 4.284], [3.196, 5.483, 1.707], [4.702, 0.822, 0.713], [3.508, 7.064, 3.912], [1.924, 4.245, 8.994], [2.425, 7.916, 6.17], [10.578, 7.508, 5.708], [7.078, 4.172, 10.064], [5.501, 9.778, 2.788], [4.849, 6.874, 6.308], [3.977, 1.112, 7.17], [0.976, 10.798, 0.62], [1.5, 1.929, 7.348], [4.467, 9.512, 0.275], [0.683, 8.499, 7.933], [0.202, 5.905, 7.721], [2.008, 0.467, 5.3], [8.034, 7.162, 2.465], [2.99, 10.355, 3.305], [7.116, 9.287, 0.818], [9.453, 7.715, 8.118], [9.513, 1.787, 7.294], [1.05, 7.636, 0.325], [5.101, 0.371, 4.645], [2.362, 5.115, 6.496], [2.523, 6.784, 8.575], [8.944, 5.177, 4.142], [8.785, 10.584, 8.239], [0.407, 3.646, 5.343], [5.068, 5.75, 10.228], [6.887, 6.737, 4.761], [0.262, 11.002, 3.634], [9.673, 8.339, 0.739], [4.981, 3.01, 2.125], [10.65, 4.519, 10.406], [4.591, 4.688, 3.992], [10.567, 5.913, 1.505], [2.984, 0.118, 10.045], [6.957, 2.155, 0.562], [3.073, 2.849, 5.447], [5.538, 11.093, 9.53], [6.957, 8.44, 6.984], [0.051, 7.898, 2.905], [4.712, 3.17, 10.72], [11.04, 3.332, 1.655], [9.188, 10.727, 0.146], [3.423, 9.22, 8.305], [9.003, 2.205, 10.262], [7.291, 6.155, 7.428], [5.078, 3.718, 8.255], [1.846, 1.58, 2.772], [0.361, 0.308, 9.36], [5.291, 7.443, 1.322], [1.542, 2.074, 10.82], [7.026, 0.784, 6.765]], "Si": [[1.94, 4.041, 5.349], [8.619, 0.441, 7.0], [3.417, 5.572, 3.29], [11.018, 7.51, 1.38], [5.464, 4.309, 9.669], [6.466, 6.985, 6.267], [3.798, 7.689, 5.367], [7.76, 6.011, 3.549], [5.602, 9.003, 1.382], [10.336, 4.483, 0.772], [8.696, 9.611, 1.214], [1.827, 0.259, 3.66], [4.471, 10.281, 3.96], [1.764, 5.441, 7.982], [4.432, 10.94, 10.653], [1.452, 0.464, 10.525], [8.008, 3.193, 10.981], [7.824, 7.568, 8.167], [10.804, 7.366, 7.257], [5.797, 3.82, 3.317], [2.674, 1.51, 6.343], [2.328, 8.243, 7.775], [5.347, 2.284, 0.752]]}}, "structure_relaxed_by_dft": {"cubic_cell_side_angstrom": 11.155, "positions_angstrom": {"Ca": [[10.946, 5.837, 4.08], [7.28, 0.524, 4.248], [2.128, 3.334, 1.498], [10.387, 9.527, 9.62], [7.678, 0.332, 9.881], [10.107, 9.237, 4.286], [5.215, 10.31, 7.356], [5.592, 2.502, 6.312], [10.948, 1.446, 5.609], [3.234, 2.372, 8.989]], "La": [[7.264, 6.487, 0.403], [10.646, 0.951, 1.659], [10.957, 2.74, 8.905], [3.275, 7.11, 11.047]], "O": [[8.647, 4.247, 0.862], [8.791, 10.309, 2.666], [4.482, 9.156, 5.16], [7.384, 7.795, 9.656], [2.074, 4.806, 3.855], [9.149, 11.027, 5.516], [6.737, 4.999, 2.65], [6.561, 2.816, 4.266], [3.186, 5.501, 1.685], [4.682, 0.828, 0.741], [3.475, 7.071, 3.906], [1.931, 4.196, 8.94], [2.405, 7.938, 6.168], [10.55, 7.497, 5.691], [7.055, 4.172, 10.035], [5.518, 9.749, 2.807], [4.812, 6.871, 6.303], [3.99, 1.084, 7.162], [0.94, 10.755, 0.634], [1.504, 1.888, 7.324], [4.452, 9.492, 0.3], [0.669, 8.467, 7.938], [0.208, 5.875, 7.688], [2.045, 0.431, 5.269], [8.03, 7.191, 2.472], [2.997, 10.324, 3.259], [7.095, 9.275, 0.809], [9.424, 7.66, 8.111], [9.49, 1.728, 7.283], [1.038, 7.644, 0.267], [5.09, 0.423, 4.604], [2.352, 5.102, 6.444], [2.523, 6.751, 8.543], [8.935, 5.195, 4.145], [8.757, 10.494, 8.237], [0.414, 3.577, 5.3], [5.044, 5.752, 10.179], [6.852, 6.724, 4.751], [0.259, 10.992, 3.638], [9.649, 8.34, 0.73], [4.966, 3.035, 2.13], [10.629, 4.532, 10.37], [4.605, 4.721, 3.986], [10.556, 5.928, 1.501], [2.965, 0.118, 10.051], [6.939, 2.171, 0.578], [3.088, 2.824, 5.432], [5.525, 11.086, 9.538], [6.932, 8.427, 6.962], [0.084, 7.913, 2.882], [4.701, 3.17, 10.695], [11.001, 3.344, 1.654], [9.16, 10.732, 0.157], [3.409, 9.193, 8.347], [8.989, 2.205, 10.26], [7.248, 6.138, 7.429], [5.063, 3.689, 8.222], [1.855, 1.582, 2.751], [0.346, 0.283, 9.333], [5.285, 7.417, 1.343], [1.493, 2.062, 10.805], [7.009, 0.726, 6.747]], "Si": [[1.942, 4.003, 5.31], [8.601, 0.376, 6.994], [3.415, 5.579, 3.272], [11.007, 7.523, 1.355], [5.441, 4.305, 9.633], [6.432, 6.965, 6.261], [3.775, 7.7, 5.36], [7.751, 6.027, 3.545], [5.597, 8.978, 1.399], [10.313, 4.502, 0.764], [8.667, 9.605, 1.218], [1.834, 0.252, 3.628], [4.469, 10.283, 3.951], [1.77, 5.408, 7.942], [4.412, 10.921, 10.656], [1.42, 0.449, 10.513], [7.987, 3.204, 10.962], [7.794, 7.56, 8.155], [10.773, 7.336, 7.244], [5.804, 3.838, 3.313], [2.69, 1.478, 6.323], [2.315, 8.227, 7.781], [5.324, 2.293, 0.764]]}}, "run_times": ["melt and quench on the learned potential PET-MAD-S 1.6 (with VASP's single points, to correct its pressure), 6 runs (99 atoms): 6,097 to 6,784 s each on 4 vCPUs (AMD EPYC).", "r²SCAN+rVV10 relaxation in VASP, 6 runs (99 atoms): 211 to 1,096 s each on 16 vCPUs (AMD EPYC, Intel Xeon).", "r²SCAN response to a field in VASP, 4 runs (99 atoms): 1,266 to 3,197 s each on 16 vCPUs (AMD EPYC).", "r²SCAN+rVV10 force constants in VASP, 4 runs (99 atoms): 456 to 701 s each on 16 vCPUs (AMD EPYC, Intel Xeon).", "r²SCAN+rVV10 elastic constants in VASP, 6 runs (99 atoms): 548 to 1,695 s each on 16 vCPUs (AMD EPYC).", "HSE06 levels in VASP, 4 runs (99 atoms): 123 to 275 s each on 16 vCPUs (AMD EPYC).", "r²SCAN optical spectrum in VASP, 4 runs (99 atoms): 354 to 591 s each on 16 vCPUs (AMD EPYC)."]}